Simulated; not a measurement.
{"formula": "Y3RuN", "space_group": "Cmcm", "property": "magnetic ground state among collinear orders", "method": {"name": "r²SCAN", "program": "dft", "known_error": "On metals with no moment on V to Ni or in an f shell in our tests, it told rightly whether a magnet has a net moment or is an antiferromagnet in 4 of 7, gave moments to 7 of 18 that have no magnetic order, and made weak magnets' moments several times too large. Its competing phases and elements may have used any of our builds. Put on one zero, their energies agreed within 0.13 meV per atom in nine of ten, but about one magnetic run in fifty ended in another state."}, "notes": ["The moments are spins alone, and a site's is that within a sphere whose radius is about 0.4 of its atom's shortest bond.", "A label such as Y1 counts that element's sites, in the structure's order."], "caution": "Some of these results are doubtful; see the notes after them.", "values": {"magnetic_order": "ferromagnetic", "kind_of_order_is_decided_in_this_method": false, "net_moment_μB_per_formula_unit": 0.34, "magnetisation_T": 0.04, "site_moments_μB": {"Y1": 0.03, "Ru": 0.04}, "spin_polarisation_at_fermi_level_percent": -37, "list_of_orders": [{"order": "parallel spins", "energy_meV_per_magnetic_atom": 0}, {"order": "no moments", "energy_meV_per_magnetic_atom": 10.6}]}, "structure": {"cell": {"a": 3.548, "b": 12.484, "c": 9.083}, "sites": [["Y", "4c", 0, 0.0612, 0.25], ["Y", "8f", 0, 0.3683, 0.0545], ["Ru", "4c", 0, 0.7361, 0.25], ["N", "4a", 0, 0, 0]], "relaxed_in": "r²SCAN", "starting_structure": "a calculated one from the Alexandria database"}, "ground_state": {"method": "r²SCAN", "program": "dft", "energy_above_hull_meV_per_atom": 112}, "notes_on_the_results": {"notes": ["By their coarse meshes of k-points, the list's energies can be several meV off.", "The polarisation is averaged over about 0.1 eV, and is negative since it favours the minority spin.", "The magnetic order is undecided, since a rougher run with opposed spins, which are slight within the atomic spheres, ended near or below parallel spins and wasn't followed up. The values are for the lowest of the other states. The pairs that N bridges at over 140° are Y–N–Y at 4.79 Å (180°). DFT often gives a metal weak moments that the real one lacks, so this one's may not be real.", "No state is clearly lower than this one, of those found from eight collinear starts. The list's distances and energies, per magnetic atom, are from rougher runs with fewer k-points, on the structure relaxed from parallel spins. With the two compared states relaxed and with the full k-points, the best other state lies 8.3 meV per magnetic atom higher. Most of the moment lies outside the spheres of the atoms that count as magnetic, so these energies aren't couplings between those atoms' spins. One rougher run, whose opposed spins are slight within the atomic spheres, ended 0.1 meV per magnetic atom above parallel spins, and isn't counted among the other states. So parallel spins may lead by less or not at all. The atoms that count as magnetic here are 1/3 of the Y and all of the Ru."]}}